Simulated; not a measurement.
{"formula": "C10H18P2Pb", "space_group": "C2/c", "property": "effective masses", "method": {"name": "r²SCAN+rVV10 without spin–orbit coupling or phonons, as the bare bands' conductivity masses, averaged over each edge's carriers at 300 K", "program": "The DFT code and BoltzTraP2 26.3.1", "known_error": "We have no test on crystals of molecules, whose masses depend strongly on the functional, and whose real carriers often hop as small polarons."}, "notes": ["A carrier's mass is the harmonic mean over directions.", "The distance to the next band is the least at one k-point, among the states within 0.1 eV of the edge.", "Spin–orbit coupling on its heavy atoms can change the masses markedly.", "Values are capped at 50 mₑ. A heavier mass is only rough, and the interpolation's noise can make it far too light.", "Coordinates of k are in the reciprocal axes of the conventional cell.", "The remaining notes are on the crystal's structure and ground state.", "In a crystal of molecules, the gap in r²SCAN+rVV10 was typically 35 to 45% narrower than by G₀W₀ in our tests.", "With spin–orbit coupling a gap in r²SCAN+rVV10 is usually too narrow, so it needn't be nearer the real one than the gap without."], "values": {"electron_mass_mₑ": 0.66, "electron_masses_by_direction_mₑ": {"along b": 0.34, "along c": 0.7, "normal to the bc plane": 7.3}, "electron_density_of_states_mass_mₑ": 0.98, "effective_density_of_conduction_states_at_300_K_per_cm3": 2.4e+19, "conduction_bottom_at": "zone-boundary point k = (1, 0, 0)", "distance_to_the_next_conduction_band_eV": 0.53, "hole_mass_mₑ": 1.3, "hole_masses_by_direction_mₑ": {"along c": 0.56, "along b": 1.9, "normal to the bc plane": "over 50"}, "hole_density_of_states_mass_mₑ": 2.3, "effective_density_of_valence_states_at_300_K_per_cm3": 8.8e+19, "valence_top_at": "zone-boundary point k = (1, 0, 0)", "distance_to_the_next_valence_band_eV": 0.13}, "structure": {"cell": {"a": 19.523, "b": 5.924, "c": 10.453, "beta": 95.58}, "sites": [["Pb", "4e", 0, 0.1006, 0.25], ["C", "8f", 0.0581, 0.2816, 0.7948], ["C", "8f", 0.1321, 0.3001, 0.8502], ["C", "8f", 0.1418, 0.1881, 0.9827], ["C", "8f", 0.1518, 0.4493, 0.3661], ["C", "8f", 0.1798, 0.1902, 0.7602], ["P", "8f", 0.0209, 0.2983, 0.6306], ["H", "8f", 0.1084, 0.2673, 0.048], ["H", "8f", 0.1182, 0.3654, 0.4291], ["H", "8f", 0.1292, 0.0086, 0.977], ["H", "8f", 0.1469, 0.3644, 0.2728], ["H", "8f", 0.1693, 0.0098, 0.7494], ["H", "8f", 0.1733, 0.2676, 0.6647], ["H", "8f", 0.195, 0.206, 0.0247], ["H", "8f", 0.2051, 0.4311, 0.4081], ["H", "8f", 0.2336, 0.2111, 0.7979]], "relaxed_in": "r²SCAN+rVV10", "starting_structure": "a measured one from the Crystallography Open Database"}, "ground_state": {"method": "r²SCAN+rVV10", "program": "dft", "energy_above_hull_meV_per_atom": 129, "magnetic_order": "none"}, "notes_on_the_results": {"notes": ["Holes, whose edge lies at the zone-boundary point k = (1, 0, 0): 0.56 mₑ along c, 1.87 along b and 150 normal to the bc plane, with a harmonic mean of 1.29. Their density-of-states mass, with all bands and valleys, is 2.31 mₑ. At the edge's own wavevector, the next band lies 0.22 eV lower. Among the states within 0.1 eV of the edge, that vertical distance falls to about 0.13 eV.", "The remaining notes are on the crystal's structure and ground state.", "Its volume ends 5% smaller than in the measured structure from which it began. The calculation leaves out thermal and zero-point expansion."]}, "run_times": {"this_property": ["r²SCAN+rVV10 single point with band energies, 6 runs (62 atoms, 16 k-points): from 19 s (bands at 33 k-points) to 2.0 min (bands at 320 k-points) on 16 vCPUs (Intel Xeon), summing to 4.8 min.", "BoltzTraP2, band interpolation and Boltzmann transport (62 atoms, 6 bands, 609 irreducible k-points): 20 s on 4 vCPUs (AMD EPYC).", "Together these used 77 vCPU-minutes."]}}